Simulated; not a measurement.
{"formula": "ScGaSn", "space_group": "Cmcm", "property": "electric field gradients and quadrupole couplings", "method": {"name": "r²SCAN", "program": "dft", "known_error": "In our tests on 74 crystals, 83 quadrupole couplings of various elements lay typically 10% from the measured ones, and within 25% four times in five, though small ones can be far off."}, "notes": ["The gradients are for atoms at rest. Vzz is the tensor's principal value of largest size. A coupling is the size of eQVzz/h, for the isotope's tabulated quadrupole moment Q (Stone, IAEA, INDC(NDS)-0833, 2021).", "Spin–orbit coupling is left out, which can move the gradients at and beside Sn. In our tests it moved some heavy elements' by next to nothing, and Bi's in Bi₂Se₃ by over half."], "caution": "Some of these results are doubtful; see the notes after them.", "values": {"sites": {"Sc": {"Vzz_1e21_V_per_m2": 0.3, "asymmetry": 0.36, "isotope": "45Sc", "quadrupole_coupling_size_MHz": 1.57, "highest_NQR_line_MHz": 0.332}, "Ga": {"Vzz_1e21_V_per_m2": 0.5, "asymmetry": 0.23, "Vzz_axis": "along c", "isotope": "69Ga", "quadrupole_coupling_size_MHz": 2.07, "highest_NQR_line_MHz": 1.04}, "Sn": {"Vzz_1e21_V_per_m2": 20.0, "asymmetry": 0.59}}}, "structure": {"cell": {"a": 4.157, "b": 14.761, "c": 4.09}, "sites": [["Sc", "4c", 0, 0.0971, 0.25], ["Ga", "4c", 0, 0.7457, 0.25], ["Sn", "4c", 0, 0.4248, 0.25]], "relaxed_in": "r²SCAN", "starting_structure": "a calculated one from the Alexandria database"}, "ground_state": {"method": "r²SCAN", "program": "dft", "energy_above_hull_meV_per_atom": 108, "magnetic_order": "none"}, "notes_on_the_results": {"notes": ["By Löwdin's projections, Ga's p orbital along the axis of Vzz holds 0.67 electrons, and the two across it 0.72 each on average. These counts move charge from anions to cations, so they compare only between sites with like neighbours, and to about 0.03 electron. In our tests an imbalance of under 0.2 electron followed the gradient poorly.", "At Sc and Sn, a coarser mesh of k-points may change the gradient by up to a quarter, or by 0.04 × 10²¹ V/m² where it is small."]}, "run_times": {"this_property": ["r²SCAN single point with electric field gradients (6 atoms, 3,234 k-points): 24 s on 16 vCPUs (Intel Xeon).", "r²SCAN single point with electric field gradients (6 atoms, 1,500 k-points): 40 s on 4 vCPUs (Intel Xeon).", "r²SCAN single point (6 atoms, 672 k-points): 35 s on 4 vCPUs (Intel Xeon).", "Together these used 11 vCPU-minutes."]}}